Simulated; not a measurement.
{"material": "amorphous Sn₄₄Si₂₉Zn₁₅In₁₂ oxide", "family": "amorphous oxide semiconductors", "design": {"base": "Sn", "second": "Zn", "second_percent": 15, "third": "In", "third_percent": 12, "fourth": "Si", "fourth_percent": 29}, "nominal_atomic_percent": {"In": 4.3, "O": 64.16, "Si": 10.39, "Sn": 15.77, "Zn": 5.38}, "method": "One cell of this glass, which learned potentials quenched from the melt and DFT then relaxed. One cell's values scatter about the glass's. Springs kept the hot anions from pairing. So fast a quench leaves more disorder than a real glass has, and the composition may really crystallise or unmix. VASP then calculated the cells in r²SCAN+rVV10 at one k-point, without spin. A cell counts as relaxed if no force is over 0.15 eV/Å. A learned potential proposes how the ions follow a strain or a field, and directions in which it slides are pinned. That can leave one cell's modulus a fifth too high. The moduli are Voigt's averages, an upper bound. Neighbours are counted within 1.32 times the cation's usual distance to its three nearest anions, and their means are over the cations. The mean bond length averages each kind of bond's median. The formation energy is from the elements' crystals and molecules, whose runs had their own cutoff and k-meshes, with no correction. The electrons' responses are plain r²SCAN's. ε∞ is from our DFT code, by perturbation theory on a 3×3×3 mesh, with the cells as VASP had relaxed them. The ions' part of κ is VASP's, with Born charges from a finite field at one k-point. The spectrum is VASP's, of independent electrons on a 3×3×3 mesh, with the empty bands raised by HSE06's shift. Tauc's line is fitted where α is 30,000 to 200,000 per cm, and no gap is given where it ends well below the cells' lowest transitions. The index is at 633 nm, from our DFT code's ε∞, with that spectrum's dispersion.", "check_against_measurements": {"summary": "Against measurements on dense films and bulk glasses of oxides and oxynitrides, this method's mean error, and its root-mean-square error in a change, were: density 1% low and 5% (45 cases); Young's modulus 18% low and 21% (29 cases); index 1% high and 3% (34 cases); dielectric constant κ 3% low and 37% (76 cases); Tauc gap 13% low and 23% (31 cases, and 1 with no value). Over amorphous materials of all sorts, they were 1% high and 2% for 50 bond lengths, and 1% high and 13% for 53 coordination numbers. No formation energy or thermal conductivity was compared. Those cases had ε∞ from VASP's finite field at one k-point, so the index and κ with our DFT code's ε∞ haven't been compared with measurements.", "properties": {"density": {"bar": "met", "least_change_taken_as_resolved": "12%"}, "Young's modulus": {"bar": "missed, with an error in a change of 21% (23% among films), against a bar of 11% and 64% for predicting no change", "least_change_taken_as_resolved": "26%"}, "refractive index": {"bar": "missed, with an error in a change of 4.1% among films, against a bar of 3.5% and 19% for predicting no change", "least_change_taken_as_resolved": "7%"}, "dielectric constant κ": {"bar": "missed, with an error in a change of 37% (45% among films), against a bar of 15% and 90% for predicting no change", "least_change_taken_as_resolved": "57%"}, "mean bond length": {"bar": "missed, with an error in a change of 2.7% among films, against a bar of 2% and 22% for predicting no change", "least_change_taken_as_resolved": "4%"}, "mean coordination number": {"bar": "missed, with an error in a change of 13% (15% among films), against a bar of 10% and 69% for predicting no change", "least_change_taken_as_resolved": "17%"}}}, "atoms_in_the_cell": {"In": 4, "O": 63, "Si": 10, "Sn": 16, "Zn": 5}, "density_g_per_cm3": 5.554, "youngs_modulus_gpa": 128.142, "mean_coordination": 5.229, "mean_bond_length_angstrom": 1.976, "formation_energy_ev_per_atom": -2.097, "static_dielectric_constant": 13.183, "refractive_index": 1.967, "bulk_modulus_gpa": 107.408, "shear_modulus_gpa": 49.241, "electronic_dielectric_constant": 3.739, "hse06_gap_between_levels_at_gamma_ev": 2.793, "failures": [], "structure_from_the_learned_potential": {"cubic_cell_side_angstrom": 10.621, "positions_angstrom": {"In": [[5.615, 4.659, 2.972], [8.871, 9.993, 2.102], [5.58, 2.29, 0.642], [6.676, 0.383, 5.372]], "O": [[1.437, 3.573, 1.079], [10.099, 6.852, 2.339], [2.983, 1.374, 5.786], [7.636, 3.091, 10.208], [0.101, 9.445, 1.258], [8.833, 10.425, 6.209], [2.356, 4.004, 6.265], [2.524, 8.825, 0.136], [2.505, 10.001, 2.869], [7.83, 0.55, 3.599], [7.267, 9.418, 10.521], [5.853, 6.453, 6.764], [4.253, 1.27, 2.049], [9.344, 3.69, 1.389], [9.609, 8.722, 9.521], [1.234, 6.128, 7.308], [5.116, 8.44, 9.238], [1.219, 10.211, 5.89], [5.266, 1.871, 4.809], [0.605, 0.283, 8.324], [3.843, 7.913, 6.257], [5.137, 8.933, 1.34], [1.301, 4.127, 8.85], [2.734, 1.83, 8.151], [1.267, 8.295, 8.544], [10.192, 2.309, 9.692], [1.099, 6.533, 10.539], [7.869, 3.771, 4.51], [6.709, 8.675, 5.34], [10.163, 2.001, 3.96], [0.602, 1.886, 6.55], [7.566, 8.564, 7.922], [6.315, 5.328, 9.053], [9.344, 5.667, 10.001], [8.798, 1.278, 1.228], [5.627, 3.632, 7.293], [5.657, 10.48, 7.142], [2.325, 2.425, 3.554], [3.609, 5.29, 8.141], [6.664, 7.0, 0.349], [5.217, 6.687, 3.56], [3.679, 4.338, 2.206], [8.348, 0.4, 8.942], [3.801, 6.573, 0.189], [4.605, 4.551, 4.833], [1.174, 4.578, 3.484], [7.745, 8.252, 2.633], [3.867, 3.136, 10.174], [1.929, 0.71, 0.099], [9.817, 7.344, 6.97], [7.915, 4.954, 6.956], [2.91, 10.068, 7.619], [1.33, 7.569, 4.904], [9.99, 9.318, 3.84], [5.76, 4.526, 0.762], [8.782, 6.823, 4.605], [10.132, 4.365, 5.79], [4.884, 0.532, 10.269], [5.027, 10.005, 4.126], [8.424, 2.417, 6.67], [6.57, 2.841, 2.397], [2.245, 7.211, 2.186], [7.742, 5.61, 2.321]], "Si": [[1.911, 0.729, 7.063], [8.177, 9.449, 9.169], [2.42, 7.223, 0.592], [8.567, 3.868, 5.954], [5.98, 8.37, 10.607], [9.045, 2.547, 0.212], [6.377, 5.076, 7.448], [2.254, 3.774, 2.51], [8.606, 6.822, 2.97], [2.134, 4.84, 7.688]], "Sn": [[7.556, 5.216, 0.185], [5.828, 8.465, 3.279], [3.648, 0.827, 3.904], [9.615, 1.359, 7.803], [3.555, 10.363, 1.004], [8.388, 2.464, 3.048], [5.553, 8.456, 7.267], [4.23, 3.055, 6.043], [1.901, 2.573, 9.927], [10.496, 6.844, 8.837], [0.813, 9.739, 9.975], [0.908, 3.156, 4.931], [0.988, 8.459, 3.025], [1.972, 8.481, 6.651], [8.579, 8.42, 5.948], [4.459, 5.005, 9.927]], "Zn": [[10.259, 0.295, 4.904], [0.048, 5.245, 1.153], [0.028, 6.23, 5.457], [4.354, 0.488, 8.457], [4.371, 6.343, 5.309]]}}, "structure_relaxed_by_dft": {"cubic_cell_side_angstrom": 10.592, "positions_angstrom": {"In": [[5.594, 4.635, 2.972], [8.818, 9.951, 2.09], [5.554, 2.279, 0.648], [6.679, 0.417, 5.366]], "O": [[1.423, 3.569, 1.072], [10.074, 6.839, 2.323], [2.966, 1.366, 5.78], [7.618, 3.093, 10.167], [0.091, 9.429, 1.304], [8.845, 10.443, 6.207], [2.338, 3.982, 6.249], [2.501, 8.808, 0.157], [2.472, 9.977, 2.884], [7.818, 0.552, 3.588], [7.247, 9.394, 10.517], [5.851, 6.439, 6.723], [4.232, 1.271, 2.063], [9.327, 3.661, 1.388], [9.583, 8.693, 9.526], [1.252, 6.139, 7.265], [5.103, 8.441, 9.199], [1.232, 10.161, 5.864], [5.251, 1.87, 4.8], [0.595, 0.265, 8.297], [3.839, 7.898, 6.24], [5.104, 8.906, 1.346], [1.279, 4.146, 8.825], [2.715, 1.824, 8.136], [1.276, 8.265, 8.549], [10.174, 2.296, 9.648], [1.089, 6.517, 10.517], [7.856, 3.778, 4.487], [6.741, 8.677, 5.3], [10.147, 2.001, 3.929], [0.592, 1.864, 6.522], [7.568, 8.535, 7.894], [6.288, 5.322, 9.027], [9.31, 5.641, 9.943], [8.773, 1.258, 1.21], [5.637, 3.618, 7.253], [5.651, 10.46, 7.112], [2.32, 2.433, 3.553], [3.613, 5.259, 8.109], [6.641, 6.981, 0.352], [5.213, 6.658, 3.556], [3.663, 4.345, 2.19], [8.327, 0.401, 8.94], [3.798, 6.581, 0.156], [4.55, 4.529, 4.813], [1.145, 4.579, 3.473], [7.723, 8.212, 2.624], [3.832, 3.125, 10.148], [1.898, 0.715, 0.117], [9.836, 7.388, 6.92], [7.916, 4.958, 6.957], [2.898, 10.027, 7.609], [1.34, 7.539, 4.882], [9.904, 9.237, 3.918], [5.74, 4.501, 0.766], [8.746, 6.754, 4.586], [10.113, 4.349, 5.794], [4.862, 0.532, 10.252], [5.002, 9.971, 4.132], [8.379, 2.415, 6.643], [6.548, 2.809, 2.395], [2.253, 7.186, 2.198], [7.725, 5.564, 2.295]], "Si": [[1.902, 0.714, 7.053], [8.147, 9.415, 9.151], [2.413, 7.201, 0.601], [8.541, 3.872, 5.941], [5.949, 8.35, 10.58], [9.021, 2.527, 0.195], [6.369, 5.073, 7.426], [2.236, 3.777, 2.503], [8.578, 6.777, 2.952], [2.129, 4.837, 7.657]], "Sn": [[7.531, 5.199, 0.174], [5.812, 8.439, 3.276], [3.625, 0.816, 3.911], [9.568, 1.323, 7.749], [3.529, 10.343, 1.012], [8.378, 2.468, 3.022], [5.575, 8.434, 7.23], [4.213, 3.041, 6.039], [1.865, 2.572, 9.89], [10.462, 6.83, 8.801], [0.801, 9.709, 9.963], [0.907, 3.148, 4.923], [0.974, 8.425, 3.033], [1.961, 8.429, 6.648], [8.646, 8.449, 5.814], [4.441, 4.987, 9.908]], "Zn": [[10.276, 0.314, 4.87], [0.043, 5.227, 1.143], [0.032, 6.198, 5.413], [4.35, 0.454, 8.439], [4.344, 6.324, 5.294]]}}, "run_times": ["r²SCAN response to a field in our DFT code, 4 runs (98 to 103 atoms): 23 to 34 s each on one H100."]}